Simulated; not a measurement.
{"formula": "Cs2LiCrI6", "space_group": "P-3m1", "property": "altermagnetism and spin splitting", "method": {"name": "r²SCAN+U+rVV10 (U = 1 eV on Cr)", "program": "dft", "known_error": "Its classing of a given order agreed with a second analysis for all 137 antiferromagnets in our tests, so it is as sure as the calculated order and structure."}, "notes": ["These values belong to the calculated collinear order, which may well not be the real one, and another order would have others.", "The values leave out spin–orbit coupling.", "The remaining notes are on the crystal's structure and ground state.", "In our tests on five chlorides and bromides, the gap in r²SCAN with a U was up to 1.5 eV too narrow.", "r²SCAN+U+rVV10 can choose the wrong magnetic order, or give one to a crystal that really has none."], "structure": {"cell": {"a": 8.036, "c": 6.849}, "sites": [["Cs", "2d", "1/3", "2/3", 0.2556], ["Li", "1a", 0, 0, 0], ["Cr", "1b", 0, 0, 0.5], ["I", "6i", 0.1626, 0.8374, 0.7326]], "relaxed_in": "r²SCAN+U+rVV10 (U = 1 eV on Cr)", "starting_structure": "a calculated one, made by putting other elements into a structure from the Materials Project or the Crystallography Open Database and relaxing it with the learned potential PET-OMat"}, "values": {"is_altermagnet": false, "largest_spin_moment_within_a_sphere_μB": 3.2}, "ground_state": {"method": "r²SCAN+U+rVV10", "program": "dft", "energy_above_hull_meV_per_atom": 0, "magnetic_order": "antiferromagnetic"}, "notes_on_the_results": {"notes": ["In the calculated order, spins are opposed in all of the Cr–Cr pairs at 6.85 Å and in 2/3 at 8.04 Å. The real crystal's pattern can be another.", "It isn't an altermagnet, since a translation takes one spin's atoms to the other's, which makes the two spins' bands the same at every k-point. None of the orders that were searched is one."]}}